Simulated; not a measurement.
{"formula": "Zr4Cu2S", "space_group": "C2/m", "property": "orbital make-up of the electronic states", "method": {"name": "r²SCAN, with Löwdin's projections of the states", "program": "our DFT code", "known_error": "In our tests on 61 crystals, our DFT code and VASP agreed within 0.05 eV on a centre and 1 point on a share nine times in ten, but another choice of orbitals often changes a share by 10 to 60% of itself, and typically moves a centre by 0.1 eV, or by 0.3 for an early metal's d and 0.7 for a metal's p."}, "notes": ["Our DFT code projects the states on free atoms' orbitals, made orthogonal by Löwdin's method, and our own script averages over energy, so counts and shares are approximate.", "A shell's centre is the mean energy of the middle 80% of its filled states, over all its element's atoms, and its marks are the means around their 10% and 90% points. Its count includes its share of the bonds, so a formally empty shell has one too.", "Energies are from the Fermi level, and states are counted down to −12 eV, or −17 for Zr 4d and S 3p. A shell may have gaps between its marks, so its centre is a mean and needn't be a level. Weight in a distant band can pull a mark far out, and the centre too.", "Densities of states are of both spins, and are converged to about 5%, except beside narrow peaks and in dips. Those at the Fermi level are averaged over about 0.1 eV, so beside a steep edge they take in its tail.", "The rest of the states lies in shells that aren't named, such as most elements' outer s, or in no orbital, as between the atoms. Most metals' empty p shells aren't projected on, so their neighbours' counts and shares take in part of that weight."], "values": {"filled_shells": {"Zr 4d": {"electrons_per_atom": 3.2, "centre_eV": -1.97, "lower_mark_eV": -5.6, "upper_mark_eV": -0.3}, "Cu 3d": {"electrons_per_atom": 9.6, "centre_eV": -3.57, "lower_mark_eV": -4.1, "upper_mark_eV": -2.9}, "S 3p": {"electrons_per_atom": 4.4, "centre_eV": -6.01, "lower_mark_eV": -6.7, "upper_mark_eV": -3.9}}, "states_at_the_fermi_level_per_eV_per_atom": 0.81, "mean_states_per_eV_per_atom_in_ranges_from_the_fermi_level": {"−1.5 to 0 eV": 0.83, "−0.3 to 0 eV": 0.72, "0 to 0.3 eV": 0.94, "0 to 1.5 eV": 0.72}, "shares_at_the_fermi_level_percent": {"Zr 4d": 76, "Cu 3d": 7, "S 3p": 1, "the rest": 15}, "states_at_the_fermi_level_per_eV_per_atom_of_its_element": {"Zr 4d": 1.07, "Cu 3d": 0.2, "S 3p": 0.074}}, "structure": {"cell": {"a": 11.276, "b": 3.602, "c": 7.933, "beta": 124.93}, "sites": [["Zr", "4i", 0.088, 0, 0.3771], ["Zr", "4i", 0.3196, 0, 0.9082], ["Cu", "4i", 0.382, 0, 0.3335], ["S", "2a", 0, 0, 0]], "relaxed_in": "r²SCAN", "starting_structure": "a calculated one from the Alexandria database"}, "ground_state": {"method": "r²SCAN", "program": "our DFT code", "energy_above_hull_meV_per_atom": 35, "magnetic_order": "none"}, "notes_on_the_results": {"notes": ["Within 1.5 eV of the Fermi level the density of states, per eV and atom and averaged over about 0.1 eV, is highest (1.01) at +0.25 eV. It stays above half of that from −1.83 to +0.93 eV, which reaches beyond those 1.5 eV. Within 1.5 eV of the Fermi level it is lowest (0.36) at +1.05 eV."]}, "run_times": {"this_property": ["Our DFT code, r²SCAN single point with density of states (7 atoms, 11×11×11 k-mesh, 20×20×20 k-mesh for the density of states): 72 s on 16 vCPUs (AMD EPYC)."]}}